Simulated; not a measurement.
{"formula": "PbBi2Nb2O9", "space_group": "Cmc2_1", "property": "Bader charges", "method": {"name": "r²SCAN, with Bader's analysis of the density", "program": "our DFT code", "known_error": "In our tests on over 100 crystals, our DFT code's and VASP's mean charges of an element differed by 0.01 e in the median, and by about 0.3 e at most, in perchlorates, where our DFT code's match a calculation with all the electrons."}, "notes": ["Sites are numbered by element in the order of the structure's list, and are given only where an element's atoms differ by 0.05 e or more.", "A Bader charge is not an oxidation state: in a salt it's usually smaller, and in an alloy it also counts how the atoms share the space.", "Our own script averages the atoms' charges, and gives any maximum of the density on a bond between two like atoms of a non-metal or metalloid to those atoms.", "The values leave out spin–orbit coupling."], "values": {"mean_charges_e": {"Pb": 1.45, "Bi": 1.98, "Nb": 2.85, "O": -1.24}, "charges_of_unlike_sites_e": {"O1": -1.31, "O2": -1.24, "O3": -1.24, "O4": -1.2, "O5": -1.23}, "mean_basin_volumes_Å3": {"Pb": 18.6, "Bi": 19.7, "Nb": 9.2, "O": 13.4}}, "structure": {"cell": {"a": 24.987, "b": 5.599, "c": 5.64}, "sites": [["Pb", "4a", 0, 0.2457, 0], ["Bi", "8b", 0.2001, 0.2788, 0.062], ["Nb", "8b", 0.0848, 0.2496, 0.4782], ["O", "4a", 0, 0.2095, 0.4309], ["O", "8b", 0.071, 0.4879, 0.7079], ["O", "8b", 0.0858, 0.0204, 0.1792], ["O", "8b", 0.158, 0.3081, 0.4372], ["O", "8b", 0.2498, 0.0199, 0.2608]], "relaxed_in": "r²SCAN", "starting_structure": "a calculated one from the Materials Project"}, "ground_state": {"method": "r²SCAN", "program": "our DFT code", "energy_above_hull_meV_per_atom": 0, "magnetic_order": "none"}, "notes_on_the_results": {"notes": ["The remaining notes are on the crystal's structure and ground state.", "Without spin–orbit coupling, a wide gap in r²SCAN of an oxide of Bi is typically within about 10% of the measured edge of absorption."]}, "run_times": {"this_property": ["Our DFT code, r²SCAN single point with Bader charges (28 atoms, 100 k-points): 24 s on 16 vCPUs (AMD EPYC)."]}}